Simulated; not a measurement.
{"formula": "Ra3Nb2O2(PO4)4", "space_group": "P-1", "property": "electric field gradients and quadrupole couplings", "method": {"name": "r²SCAN", "program": "dft", "known_error": "In our tests on 74 crystals, 83 quadrupole couplings of various elements lay typically 10% from the measured ones, and within 25% four times in five, though small ones can be far off."}, "notes": ["The gradients are for atoms at rest. Vzz is the tensor's principal value of largest size. A coupling is the size of eQVzz/h, for the isotope's tabulated quadrupole moment Q (Stone, IAEA, INDC(NDS)-0833, 2021). A site's number counts its element's sites in the structure's order.", "We haven't compared a gradient at Ra1 and Ra2 with measurement, so the known error doesn't cover it.", "The values leave out spin–orbit coupling.", "The remaining notes are on the crystal's structure and ground state.", "Nearly all the compounds of Ra from which the hull is built are copies of like elements' compounds, so a missing competing phase is likelier than usual.", "In a wide-gap oxide of Ti, V, Nb, Ta, Mo or W, the gap in r²SCAN is typically 0 to 15% below the measured edge of absorption, by our tests."], "caution": "Some of these results are doubtful; see the notes after them.", "values": {"sites": {"Ra1": {"Vzz_1e21_V_per_m2": -21.9, "asymmetry": 0.64}, "Ra2": {"Vzz_1e21_V_per_m2": -9.61, "asymmetry": 0.81}, "Nb": {"Vzz_1e21_V_per_m2": 5.14, "asymmetry": 0.91, "Vzz_axis": "at 85° to its shortest bond (to O)", "isotope": "93Nb", "quadrupole_coupling_size_MHz": 39.8, "highest_NQR_line_MHz": 6.17}, "P1": {"Vzz_1e21_V_per_m2": -2.97, "asymmetry": 0.94}, "P2": {"Vzz_1e21_V_per_m2": -3.58, "asymmetry": 0.81}, "O1": {"Vzz_1e21_V_per_m2": 7.61, "asymmetry": 0.12, "isotope": "17O", "quadrupole_coupling_size_MHz": 4.71, "highest_NQR_line_MHz": 1.41}, "O2": {"Vzz_1e21_V_per_m2": 8.94, "asymmetry": 0.18, "isotope": "17O", "quadrupole_coupling_size_MHz": 5.53, "highest_NQR_line_MHz": 1.65}, "O3": {"Vzz_1e21_V_per_m2": 9.5, "asymmetry": 0.27, "isotope": "17O", "quadrupole_coupling_size_MHz": 5.88, "highest_NQR_line_MHz": 1.74}, "O4": {"Vzz_1e21_V_per_m2": 7.49, "asymmetry": 0.19, "isotope": "17O", "quadrupole_coupling_size_MHz": 4.64, "highest_NQR_line_MHz": 1.38}, "O5": {"Vzz_1e21_V_per_m2": 8.61, "asymmetry": 0.11, "isotope": "17O", "quadrupole_coupling_size_MHz": 5.33, "highest_NQR_line_MHz": 1.59}, "O6": {"Vzz_1e21_V_per_m2": -4.52, "asymmetry": 0.46, "isotope": "17O", "quadrupole_coupling_size_MHz": 2.8, "highest_NQR_line_MHz": 0.809}, "O7": {"Vzz_1e21_V_per_m2": 9.22, "asymmetry": 0.17, "isotope": "17O", "quadrupole_coupling_size_MHz": 5.7, "highest_NQR_line_MHz": 1.7}, "O8": {"Vzz_1e21_V_per_m2": 9.11, "asymmetry": 0.2, "isotope": "17O", "quadrupole_coupling_size_MHz": 5.64, "highest_NQR_line_MHz": 1.68}, "O9": {"Vzz_1e21_V_per_m2": 7.62, "asymmetry": 0.1, "isotope": "17O", "quadrupole_coupling_size_MHz": 4.72, "highest_NQR_line_MHz": 1.41}}}, "structure": {"cell": {"a": 4.935, "b": 9.171, "c": 9.778, "alpha": 88.45, "beta": 78.44, "gamma": 78.53}, "sites": [["Ra", "1a", 0, 0, 0], ["Ra", "2i", 0.4368, 0.7797, 0.4128], ["Nb", "2i", 0.2519, 0.6063, 0.7744], ["P", "2i", 0.1865, 0.6314, 0.1363], ["P", "2i", 0.2966, 0.1388, 0.2837], ["O", "2i", 0.0054, 0.754, 0.2342], ["O", "2i", 0.029, 0.199, 0.2206], ["O", "2i", 0.0523, 0.4933, 0.1338], ["O", "2i", 0.2128, 0.0946, 0.4348], ["O", "2i", 0.2569, 0.6871, 0.9873], ["O", "2i", 0.2486, 0.5528, 0.6044], ["O", "2i", 0.4532, 0.2707, 0.2847], ["O", "2i", 0.4652, 0.5752, 0.1911], ["O", "2i", 0.4725, 0.0107, 0.1901]], "relaxed_in": "r²SCAN", "starting_structure": "a guess, made by putting other elements into another crystal's structure, with its cell estimated from like compounds, by learned potentials and a fit to DFT's volumes"}, "ground_state": {"method": "r²SCAN", "program": "dft", "energy_above_hull_meV_per_atom": 0, "magnetic_order": "none"}, "notes_on_the_results": {"notes": ["By Löwdin's projections, Nb's d orbitals hold 3.00 electrons, and dxy + dx²−y² − (dxz + dyz)/2 − dz² is +0.13, with z along the axis of Vzz. These counts move charge from anions to cations, so they compare only between sites with like neighbours, and to about 0.03 electron. A positive imbalance makes Vzz more positive, but uneven p orbitals, which aren't counted, often outweigh it.", "Where the asymmetry is near 1, Vzz's sign and axis say little."]}, "run_times": {"this_property": ["r²SCAN single point with electric field gradients (27 atoms, 96 k-points): 33 s on 16 vCPUs (Intel Xeon).", "r²SCAN single point (27 atoms, 96 k-points): 47 s on 16 vCPUs (Intel Xeon).", "Together these used 21 vCPU-minutes."]}}